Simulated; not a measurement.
{"formula": "EuZn2P2", "space_group": "P-3m1", "property": "sound speeds, the Debye temperature, and rough estimates of the thermal conductivity", "method": {"name": "Christoffel's equation for sound, starting from the crystal as relaxed in PBE+D3", "program": "dft", "run_in": "PBE+D3", "by_quantity": ["Debye temperature, longitudinal speed of sound, transverse speed of sound: PBE+D3, from the elastic constants"], "in_general": "The elastic constants, from strained cells in the ground state's own method, give the speeds and the Debye temperature. Cahill's model gives the conductivity of a glass, and Slack's formula a rough one for the crystal, with no scattering calculated and the anharmonicity guessed from Poisson's ratio. In our test on 51 measured crystals, with r²SCAN's elastic constants, Slack's was typically off by a factor of 2.6, either way. The ground state's own program gives the stresses. Our own scripts fit the elastic constants to them, and apply the published formulas."}, "values": {"longitudinal_sound_speed_of_a_polycrystal_in_km/s": 4.71, "shear_sound_speed_of_a_polycrystal_in_km/s": 2.72, "Debye_mean_of_the_sound_speeds_in_km/s": 3.01, "highest_sound_speed_in_any_direction_in_km/s": 5.05, "lowest_sound_speed_in_any_direction_in_km/s": 2.4, "acoustic_impedance_of_a_polycrystal_in_MRayl": 28.5, "Debye_temperature_from_the_elastic_constants_in_K": 336, "least_lattice_thermal_conductivity_at_300_K_by_Cahill's_model_in_W/(m_K)": 0.74, "lattice_thermal_conductivity_at_300_K_by_Slack's_formula_in_W/(m_K)": null}, "structure": {"cell": {"a": 4.024, "c": 6.742}, "sites": [["Eu", "1a", 0, 0, 0], ["Zn", "2d", "1/3", "2/3", 0.3649], ["P", "2d", "1/3", "2/3", 0.7352]], "relaxed_in": "PBE+D3", "starting_structure": "a calculated one from the Materials Project"}, "notes_on_the_results": {"notes": ["Sound, from the elastic constants by the DFT code's PBE+D3: in a polycrystal 4.71 km/s lengthwise and 2.72 in shear, from a bulk modulus of 74.2 GPa, a shear modulus of 44.9 GPa and a density of 6.05 g/cm³. Its acoustic impedance is 28.5 MRayl.", "The three waves' speeds in km/s are 4.95, 3.12 and 2.40 along a; 4.49, 2.57 and 2.57 along c. Over all directions they range from 2.40 to 5.05.", "Debye temperature: 336 K, from a mean speed of 3.01 km/s, which is over the single crystal's directions and weights the slowest waves most.", "Cahill's model gives 0.74 W/(m K) at 300 K for the conductivity that its lattice would have as a glass, which is roughly the least that it could have.", "In PBE+D3 it is a metal, whose electrons carry and scatter heat, so Slack's estimate is left out."]}, "run_times": {"this_calculation": ["PBE+D3 relaxation in a fixed cell for the elastic constants, 5 runs (5 atoms, 2,890 k-points, spin-polarised): from 42 s (3 steps) to 1.8 min (4 steps) on 16 vCPUs, summing to 6.6 min."]}}